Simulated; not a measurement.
{"formula": "RbSnVCl6", "space_group": "P312", "property": "magnetic ordering temperature, exchange couplings and magnons", "method": {"name": "r²SCAN+U+rVV10 (U = 1 eV on V) fit to collinear orders' energies, with a classical Monte Carlo", "program": "The DFT code and UppASD 6.0.2", "known_error": "On oxides and fluorides with a U it was mostly too low, and came within a quarter of the measured ordering temperature for 7 of 9 in our first test but only 1 of 11 in a second, where it gave 0.1 to 2 times the measured one, and it was far too high for a ferromagnetic iodide."}, "notes": ["These values belong to the calculated collinear order, which may well not be the real one, and another order would have others.", "The couplings are from the energies of collinear orders, with the relaxed crystal held. 10 runs were made, in cells of up to 36 atoms. The k-meshes have 18 to 48 points.", "The Curie–Weiss temperature is much rougher than an ordering temperature, and can have the wrong sign where couplings compete.", "A coupling's neighbours are the number of such pairs that an atom of its first site has, on average.", "With the same couplings, quantum spins S would have mean-field and Curie–Weiss temperatures (S + 1)/S times as large as these classical ones.", "With a U the couplings and magnons may still be too strong. Classical spins order too low, which can hide that in the temperature.", "The values leave out spin–orbit coupling.", "The remaining notes are on the crystal's structure and ground state.", "In our tests on five chlorides and bromides, the gap in r²SCAN with a U was up to 1.5 eV too narrow.", "r²SCAN+U+rVV10 can choose the wrong magnetic order, or give one to a crystal that really has none."], "caution": "Some of these results are doubtful; see the notes after them.", "values": {"curie_temperature_K": 12, "mean_field_temperature_K": 26, "curie_weiss_temperature_K": 26, "model_keeps_the_order": true, "magnon_bandwidth_meV": 10, "mean_spins_with_what_they_induce_μB": {"V": 2.0}, "chief_couplings": [{"pair": "V–V", "distance_Å": 6.89, "neighbours": 6, "J_meV": 1.11}]}, "structure": {"cell": {"a": 6.887, "c": 6.769}, "sites": [["Rb", "1a", 0, 0, 0], ["Sn", "1d", "1/3", "2/3", 0.5], ["V", "1f", "2/3", "1/3", 0.5], ["Cl", "6l", 0.3892, 0.0443, 0.7069]], "relaxed_in": "r²SCAN+U+rVV10 (U = 1 eV on V)", "starting_structure": "a calculated one from the Alexandria database"}, "ground_state": {"method": "r²SCAN+U+rVV10", "program": "dft", "energy_above_hull_meV_per_atom": 87, "magnetic_order": "ferromagnetic", "kind_of_order_is_decided_in_this_method": false}, "notes_on_the_results": {"notes": ["They are fitted to E = −Σ J e·e over pairs of unit vectors, so a positive J favours parallel spins. There are 2 couplings, out to 6.9 Å, which take in those of longer bonds. Of the couplings, 1 is too small to tell from none, and taken as none. The fit misses the energies by 0.02 meV per spin, where those energies span 4.5 meV per spin.", "All of one atom's couplings add up to: V +6.68 meV.", "In the model this order is stable against every small turn, so no spiral, canting or other order lies lower.", "In one direction its order has next to no stiffness, since its layers or chains are hardly coupled or since couplings cancel, and a lone layer or chain of such spins never quite orders. So the Monte Carlo's figure is only an estimate: the temperature at which the order spreads across the finite sample that was simulated, or across one of its layers. Whether and where the real crystal orders would depend on its anisotropy and on quantum fluctuations, which are left out.", "The magnons are from linear spin-wave theory without anisotropy, and some spins twist almost freely, at least in one direction, so no stiffness is given for the long waves.", "The remaining notes are on the crystal's structure and ground state.", "The magnetic order is undecided, since the lowest states are too close to rank with confidence."]}, "run_times": {"this_property": ["r²SCAN+U+rVV10 single point, 10 runs (spin-polarised): from 14 s (18 atoms, 48 k-points) to 61 s (36 atoms, 20 k-points) on 16 vCPUs (Intel Xeon), summing to 6.1 min.", "UppASD, classical Heisenberg Monte Carlo temperature scan with the model's ground state and spin waves (1 spin and 3 couplings per cell, supercells of some thousands of spins): 27 s on 16 vCPUs (AMD EPYC).", "Together these used 1.8 vCPU-hours."]}}